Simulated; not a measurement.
{"property": "capture of carriers at a defect's level", "host": "wurtzite AlN", "formula": "AlN", "space_group": "P6_3mc", "defect": "Ge on a site of Al next to Si on a site of Al", "symbol": "Ge_Al–Si_Al", "level": "(0/-1)", "method": "Every value is calculated by DFT, and not measured, in our plane-wave PAW DFT code. Each is under its method's name: the screened hybrid HSE06; DD-r²SCAN, which is r²SCAN with a share of 1/ε∞ = 0.236 of unscreened exact exchange; the middle-range hybrid HISS; or plain r²SCAN, whose gap is too narrow. The cell has 160 sites, on r²SCAN's lattice, with one mean-value k-point and smooth cutoffs centred on 480 eV (HSE06 and HISS) and 510 eV (DD-r²SCAN and r²SCAN). Each charge's start came from a search of many sites, shapes and spins in r²SCAN and HSE06, on an earlier build. HSE06 relaxed those starts. To find two states that a downhill path joins, one charge's structure is then given the other charge and relaxed. Each method relaxed both states at those spins, and followed each along the line through the minima, with closed shells kept unpolarised. Lower electronic states were searched for at both minima's structures, and not at the other points. The points take a looser SCF tolerance than the default, which moved a test's energy by under 0.2 meV. Where the carrier leaves its orbital on the defect, the difference of the two curves is extended as a straight line. Levels have Kumagai and Oba's correction (Phys. Rev. B 89, 195205), and count from that method's own band edges. The ions beyond the cell are added, as a second vibration that a point charge displaces, to the relaxation energies, Huang–Rhys factors, light, barriers and cross-sections. Cross-sections follow Alkauskas, Yan and Van de Walle (Phys. Rev. B 90, 075202), on each method's anharmonic curves. All take HSE06's electron–phonon coupling with the bands within 26 meV of the edge, uncorrected for the cell's charge, and a point charge's Sommerfeld factor at HSE06's harmonic mean mass. That analysis is by our own code. There is no spin–orbit coupling, dispersion term, vibrational entropy or narrowing of the gap by vibrations.", "lab_check": {"result": "This kind missed most of the marks that were set before it was compared with measurements. Only its levels passed. The figures are HSE06's, mostly for Si, Ge and GaN, and no gate oxide or silicon nitride was checked.", "levels": "Passed in HSE06 and DD-r²SCAN, and missed in the other two. 55 of 57 were found, and missed by 0.13 eV on average (10% of the gap), and by up to 0.67. DD-r²SCAN's missed by 0.13, HISS's by 0.18 and r²SCAN's by 0.28. Differences within a host missed by 0.14 eV, which is 90% of their mean size, though those over 0.2 eV had the right sign in 93% of pairs. The only three in oxides (Ga₂O₃ and ZnO) were all about 0.4 eV too shallow (34 to 71% of their depth). HSE06's gaps of GaN and AlN are 8% too narrow, and the other hybrids' 5 to 16% too wide. Oxides' gaps may be further off.", "relaxation_energies": "Missed. 20 were too large by 0.17 eV on average (53% of the measured mean), as an offset and not a factor, and the other hybrids' were larger still. In GaN about 0.07 eV of that comes from how the measured ones are defined. Changes within a host were good to 28%, and those over 0.1 eV had the right sign in 96% of pairs. Ten phonon energies were 37% too low, largely as they leave out the ions beyond the cell.", "light": "Missed. All 16 energies were too low, by 0.45 eV on average (17%; DD-r²SCAN's missed by 12% and HISS's by 11%) and by up to 1.3 in ZnO, though changes over 0.2 eV within a host all had the right sign. Ten widths in GaN were within 11% on average, but their order was unreliable.", "cross_sections": "Missed badly. 30 of 44 got a value. The 16 that release under three times their relaxation energy were off by a median factor of 10, and by up to 10⁵. The other 14 were off by a median factor of about 6,000, and by up to 10¹⁰ or more, nearly all too low, as were all 7 at attractive centres.", "barriers": "Missed. The cross-sections' own had a value for only 11, which missed by 0.02 eV on average, or as much as their size. Of the 16 classical barriers on the curves, 8 were under 0.1 eV, and the rest were 0.12 to 2.3 eV. So a high barrier or a small cross-section here doesn't show that the real capture is slow."}, "known_error": "A random sample, of 69 levels of 25 defects, was repeated in HSE06 in a cell about twice as large, at one k-point. In gaps over 2 eV the levels moved by 0.3% of the gap on average, the relaxation energies by 1.5% of their mean and the barriers by 5% of theirs. In narrower gaps those were 1.3%, 7% and 27%, the last mostly in a few cases. Cross-sections typically moved under twofold, but at worst by over 10⁵ (in Ge). By the later, fuller set of those repeats, about one in nine distances between the minima, and one in seven Huang–Rhys factors, moved by 10% or more. Searching 26 crossings in all coordinates changed their barriers by about 20% of their mean, and lowered 5 by over 0.1 eV. In a small cell, VASP's HSE06 repeated 172 sums of the two relaxation energies to 0.3% of their mean in the wider gaps, and to 0.5% in the narrower. In one more it ended in another electronic state, and was 55% higher. A barrier that rests on an extended curve is rough. Searching 61 defects again, with three times the random moves, found a lower state at 7 of their 183 stable charges (4%).", "definitions": "Q is the mass-weighted distance along the straight line from the higher charge's minimum (x = 0) to the lower's (x = 1). A charge's relaxation energy is its energy at the other's structure above its own minimum. Its phonon energy is from the cell's curvature along Q about that minimum, and its Huang–Rhys factor counts the phonons in its relaxation. A barrier on the curves is the least classical energy at which the two states meet, with the carrier at its band's edge. Tunnelling or a crossing off the line can make a real activation energy far lower, and a repulsive centre's field adds to it. Marcus's is (released − λ)²/4λ, for the mean relaxation energy λ, where the two are within twofold. A capture is inverted if it releases more than the final charge's relaxation energy. Light's energies are vertical ones, between the level and that band's edge. They're given where they lie in the gap and both charges keep the carrier on the defect, and don't show that it glows. A width is at half height, for a Gaussian. It takes one vibration along the line for all those in the cell, and so is narrower than they would give wherever soft and stiff ones both take part. A cross-section is for direct capture by many phonons alone, into one final structure, and is the coefficient over √(3kT/m), with the density-of-states mass. It leaves out capture through excited or hydrogen-like states, other vibrations, Auger capture and light, so a real one can be far larger. The carrier is taken to be in its band, though many oxides trap holes by themselves. A host's atom between the sites, with an empty site beside it, has sometimes just swung aside by about 1 Å, with its bonds whole. A small v is a vacancy.", "notes_with_values_in_HSE06_unless_they_name_another_method": ["Some of these results are doubtful; see the notes after them."], "band_gap_eV": {"HSE06": 5.59, "DD-r²SCAN": 6.65, "HISS": 6.62, "r²SCAN": 4.91}, "level_above_valence_band_eV": {"HSE06": 5.24, "DD-r²SCAN": 5.72, "HISS": 5.76, "r²SCAN": 4.63}, "distance_between_the_minima_u½Å": {"HSE06": 3.45, "DD-r²SCAN": 3.61, "HISS": 3.6, "r²SCAN": 3.46}, "longest_move_of_an_atom_Å": {"HSE06": 0.37, "DD-r²SCAN": 0.39, "HISS": 0.39, "r²SCAN": 0.37}, "part_of_each_relaxation_energy_from_ions_beyond_the_cell_eV": 0.2, "states": [{"charge": 0, "net_spin_μB": 0, "structure_in_HSE06": "One Ge lies on a 4-fold site of Al, with 3 N at 1.99 to 2.07 Å. One Si lies on a 4-fold site of Al, with 4 N at 1.72 to 1.78 Å. Those two atoms are 3.18 Å apart. Of the host's other atoms, these have drawn together: N–Al from 3.08 to 2.02 Å.", "relaxation_energy_eV": {"HSE06": 1.29, "DD-r²SCAN": 1.4, "HISS": 1.42, "r²SCAN": 1.28}, "phonon_energy_meV": {"HSE06": 32, "DD-r²SCAN": 33, "HISS": 34, "r²SCAN": 31}, "Huang_Rhys_factor": {"HSE06": 36.0, "DD-r²SCAN": 38.0, "HISS": 38.0, "r²SCAN": 36.0}}, {"charge": -1, "net_spin_μB": 1, "structure_in_HSE06": "One Ge lies 0.33 Å from a 4-fold site of Al, with 4 N at 2.03 to 2.62 Å. One Si lies on a 4-fold site of Al, with 4 N at 1.67 to 1.81 Å. Those two atoms are 3.47 Å apart. Of the host's other atoms, these have drawn together: N–Al from 3.08 to 1.99 Å.", "relaxation_is_a_rough_one_from_an_extended_curve_in": "HSE06, HISS and r²SCAN", "relaxation_energy_eV": {"HSE06": 1.27, "DD-r²SCAN": 1.38, "HISS": 1.47, "r²SCAN": 1.25}, "phonon_energy_meV": {"HSE06": 29, "DD-r²SCAN": 29, "HISS": 30, "r²SCAN": 29}, "Huang_Rhys_factor": {"HSE06": 39.0, "DD-r²SCAN": 42.0, "HISS": 44.0, "r²SCAN": 39.0}}], "electron_capture": {"reaction": "Ge_Al–Si_Al(0) + e⁻ → Ge_Al–Si_Al(-1)", "centre": "neutral", "energy_released_eV": {"HSE06": 0.36, "DD-r²SCAN": 0.92, "HISS": 0.86, "r²SCAN": 0.28}, "barrier_rests_on_an_extended_curve_in": "DD-r²SCAN and HISS", "barrier_on_the_curves_eV": {"DD-r²SCAN": 0.05, "HISS": 0.08}, "Marcus's_barrier_eV": {"HSE06": 0.17, "DD-r²SCAN": 0.04, "HISS": 0.06, "r²SCAN": 0.19}, "absorbed_light_that_frees_the_carrier_eV": {"HSE06": 1.65, "DD-r²SCAN": 2.33, "HISS": 2.28, "r²SCAN": 1.56}, "direct_multiphonon_cross_section_at_300_K_cm²": {"HSE06": 3.1e-19, "DD-r²SCAN": 5.7e-17, "HISS": 2.5e-17, "r²SCAN": 9.9e-20}, "its_range_among_the_hybrids_in_decades": 2.3, "in_HSE06": {"coupling_eV_per_u½Å": 0.0055, "coupling_taken_at": "Ge_Al–Si_Al(-1)", "Sommerfeld_factor_at_300_K": 1.0, "coefficient_at_300_K_cm³_per_s": 6.6e-12, "cross_section_cm²": {"150 K": 8.7e-21, "450 K": 1.4e-18}, "its_activation_energy_near_300_K_eV": 0.11}}, "hole_capture": {"reaction": "Ge_Al–Si_Al(-1) + h⁺ → Ge_Al–Si_Al(0)", "centre": "attractive", "energy_released_eV": {"HSE06": 5.24, "DD-r²SCAN": 5.72, "HISS": 5.76, "r²SCAN": 4.63}, "barrier_rests_on_an_extended_curve_in": "HSE06, DD-r²SCAN, HISS and r²SCAN", "barrier_on_the_curves_eV": {"HSE06": "over 2.5", "DD-r²SCAN": "over 2.5", "HISS": "over 2.5", "r²SCAN": "over 2.5"}, "Marcus's_barrier_eV": {"HSE06": "over 2.5", "DD-r²SCAN": "over 2.5", "HISS": "over 2.5", "r²SCAN": 2.23}, "emitted_light_eV": {"HSE06": 3.94, "DD-r²SCAN": 4.32, "HISS": 4.33, "r²SCAN": 3.35}, "its_width_at_0_K_eV": {"HSE06": 0.51, "DD-r²SCAN": 0.52, "HISS": 0.52, "r²SCAN": 0.51}, "doubts_on_the_cross_section": "In HSE06 the capture releases over three times its relaxation energy, where one vibration gives far too little, and other routes usually take over. An attractive centre often captures much faster through its hydrogen-like states.", "direct_multiphonon_cross_section_at_300_K_cm²": {"HSE06": "under 1e-24", "DD-r²SCAN": "under 1e-24", "HISS": "under 1e-24", "r²SCAN": "under 1e-24"}, "in_HSE06": {"coupling_eV_per_u½Å": 0.012, "coupling_taken_at": "Ge_Al–Si_Al(-1)", "Sommerfeld_factor_at_300_K": 16.0}}, "agreement_between_methods": {"the_level_lies": {"in the gap's upper half": "HSE06, DD-r²SCAN, HISS and r²SCAN"}, "the_lower_barrier_on_the_curves_is": {"the electron's": "HSE06, DD-r²SCAN, HISS and r²SCAN"}, "the_electron's_capture_is": {"not inverted": "HSE06, DD-r²SCAN, HISS and r²SCAN"}, "the_hole's_capture_is": {"inverted": "HSE06, DD-r²SCAN, HISS and r²SCAN"}, "range_of_λ_among_the_hybrids_as_percent_of_its_mean": 12}, "atoms_in_HSE06": {"orbital_that_takes_the_carrier": "By Löwdin's projections at x = 0.5 and one k-point, which can make like atoms differ, it has 42% on Ge1 (mostly p) and 9% on N1 (mostly p), and 5% on the half of the atoms that is furthest from the defect.", "bonds_and_near_distances_that_change_most_Å_from_0_to_-1": ["N1–Ge1 2.071 → 2.619", "N1–Al1 1.921 → 1.846", "Al2–N1 1.918 → 1.843", "N1–Si1 1.720 → 1.674", "Al4–N5 1.872 → 1.833", "Al3–N5 1.898 → 1.860"], "columns": "atom | place at x = 0, in Å from the defect's middle | move to x = 1, in Å | moments at x = 0 and 1, in μB | Bader charges likewise", "nearest_atoms": ["Ge1 | -0.75 0.43 1.33 | -0.30 0.18 0.13 | 0.00 0.38 | 1.08 0.56", "Si1 | 0.75 -0.43 -1.33 | 0.03 -0.01 0.04 | 0.00 0.01 | 3.14 3.13", "N1 | 0.84 -0.49 0.39 | 0.16 -0.10 -0.02 | 0.00 0.07 | -2.30 -2.39", "N2 | 2.19 0.44 -1.87 | 0.01 0.01 -0.02 | 0.00 0.00 | -2.46 -2.47", "N3 | 0.71 -2.12 -1.87 | 0.00 -0.01 -0.02 | 0.00 0.00 | -2.46 -2.47", "N4 | -0.72 0.42 -1.85 | 0.02 -0.01 0.01 | 0.00 0.00 | -2.46 -2.46", "N5 | -0.85 2.28 0.59 | 0.01 0.12 -0.06 | 0.00 0.04 | -2.26 -2.30", "N6 | -2.40 -0.41 0.59 | -0.08 -0.07 -0.06 | 0.00 0.04 | -2.26 -2.30", "Al1 | 2.27 0.48 1.24 | -0.01 -0.02 -0.01 | 0.00 0.01 | 2.48 2.48", "Al2 | 0.72 -2.21 1.23 | 0.01 0.01 -0.01 | 0.00 0.01 | 2.48 2.48", "Al3 | 0.69 3.16 1.27 | 0.01 0.00 -0.02 | 0.00 0.01 | 2.48 2.48", "Al4 | -0.82 2.28 -1.28 | 0.01 0.00 -0.02 | 0.00 0.01 | 2.48 2.48"]}, "curves_in_HSE06": {"columns": "x | Q in u½Å | the cell's energy in eV above its own minimum, of Ge_Al–Si_Al(0) | of Ge_Al–Si_Al(-1). Brackets mark a point that the curve leaves out, as one charge's electrons are changing their state there or before it, and a dash one that wasn't obtained.", "points": ["-0.94 | -3.25 | 2.685 | –", "-0.76 | -2.64 | 1.475 | (2.586)", "-0.56 | -1.94 | 0.666 | (1.761)", "-0.34 | -1.16 | 0.199 | (1.259)", "0.00 | 0.00 | 0.000 | (0.985)", "0.25 | 0.86 | 0.081 | 0.619", "0.50 | 1.73 | 0.302 | 0.288", "0.75 | 2.59 | 0.643 | 0.074", "1.00 | 3.45 | 1.095 | 0.000", "1.35 | 4.65 | 1.877 | 0.140", "1.72 | 5.94 | 2.874 | 0.589", "2.12 | 7.32 | 4.081 | 1.407", "2.52 | 8.70 | (5.520) | 2.630"]}, "host_crystal": {"primitive_cell_Å": ["3.1071 0.0000 0.0000", "-1.5536 2.6908 0.0000", "0.0000 0.0000 4.9789"], "supercell_matrix": [[-4, 0, 0], [1, -2, 2], [2, 5, 0]], "nearest_image_Å": 12.4, "means_over_directions_in_r²SCAN": {"optical_permittivity": 4.24, "static_permittivity": 8.23, "mean_longitudinal_optical_phonon_meV": 113}, "masses_of_one_band_and_valley_in_HSE06": {"electron": {"density_of_states": 0.3, "harmonic_mean": 0.3}, "hole": {"density_of_states": 1.6, "harmonic_mean": 0.64}}}, "notes_on_the_results": {"notes_with_values_in_HSE06_unless_they_name_another_method": ["This Ge_Al–Si_Al(0) lies 0.17 eV above the lowest that was found at that charge, and so is metastable. The level between the two charges' lowest states is at 5.41 eV from the valence band's edge.", "Ge_Al–Si_Al(-1) is never the lowest charge (a negative U), by at least 0.05 eV: 0 and -2 are equal at 5.36 eV from the valence band's edge.", "In DD-r²SCAN the carrier changes its orbital on the defect between the minima. The curves keep to one orbital, so barriers beyond that change are less sure."]}, "run_times": ["HSE06 relaxation and search for lower electronic states in our DFT code, 4 runs (160 atoms): 17 to 25 s each on one H100.", "HSE06 in our DFT code: both charges' relaxations, the points of both curves, and the searches for lower electronic states (160 atoms): 203 s on one H100.", "HSE06 relaxation of the perfect supercell, and band edges in the primitive cell, in our DFT code (160 atoms): 16 s on one H200.", "HSE06 electron–phonon couplings with the band edges in our DFT code (160 atoms): 74 s on one H100.", "DD-r²SCAN in our DFT code: both charges' relaxations, the points of both curves, and the searches for lower electronic states (160 atoms): 162 s on one H100.", "DD-r²SCAN relaxation of the perfect supercell, and band edges in the primitive cell, in our DFT code (160 atoms): 17 s on one H200.", "HISS in our DFT code: both charges' relaxations, the points of both curves, and the searches for lower electronic states (160 atoms): 228 s on one H100.", "HISS relaxation of the perfect supercell, and band edges in the primitive cell, in our DFT code (160 atoms): 34 s on one H200.", "r²SCAN in our DFT code: both charges' relaxations, the points of both curves, and the searches for lower electronic states (160 atoms): 409 s on 32 vCPUs (Intel Xeon 6975P-C).", "r²SCAN relaxation of the perfect supercell, and band edges in the primitive cell, in our DFT code (160 atoms): 12 s on one H200."]}